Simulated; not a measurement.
{"about": "The threshold displacement energy is the least kinetic energy that one atom of a crystal has to be given for a defect to be left behind. It decides which ions and electrons damage the crystal in plasma etching, ion implantation and electron microscopy, and it depends strongly on the direction of the kick.", "case": "Al, bonded to 6 O, in Al2O3 (corundum structure), kicked in one direction (random direction 3, along [0.22 −0.47 0.25 1], 41° from pointing at a bonded neighbour)", "series": ["Displacing Al, bonded to 6 O, in Al2O3 (corundum structure), as the kick's direction (indexed in hexagonal axes) changes", "Displacing an atom A, bonded to 6 X, in crystals A2X3 of the corundum structure, with the kick's direction fixed (random direction 3, along [0.22 −0.47 0.25 1], 41° from pointing at a bonded neighbour), as the crystal changes"], "method": "Born–Oppenheimer molecular dynamics in r²SCAN, in VASP (plane waves to 400 eV, the PAW files Al_GW, O_GW_new, the Γ point alone, no spin, and Gaussian smearing of 0.1 eV), in a cell of 190 atoms at the lattice constants of r²SCAN. One atom of the relaxed crystal is given the kick, and our own velocity Verlet integrator moves the atoms on VASP's forces. Friction on the half of the atoms that lie farthest from the kick stands in for the rest of the crystal. A trajectory ends once every atom is back on a site of its own element, though not necessarily its first one, or once the damage has stopped changing. What is left is then relaxed, and counts as damage if an atom is still out of place and the cell lies over 0.5 eV above the perfect one. The kick is raised in strides of 20%, or more while no atom gets far, and the first stride that leaves damage is halved. Where an atom first went over 1.8 bonds and came back, at under two thirds of the threshold, the kicks 9.5% on either side are tried too. This direction was run again in a cell of the same size but another shape. The first, which other directions use, repeats along c after only four Al atoms, and kicks near c slid that whole endless column, which passed for damage.", "limits": "The nuclei are classical and start at rest, with no thermal or zero-point motion, which would blur the threshold. The electrons stay in their lowest state without spin, so excited states and doping play no part. The cell as a whole is neutral, though a vacancy and an interstitial in it can take opposite charges. Damage counts as lasting if it's still there at the end, however small the barrier to its healing, so much of it may not survive at room temperature. A stronger kick doesn't always leave more damage, and a narrow window of damage can be missed between the kicks that were tried, or below them.", "tests_of_the_method": "The cell's size, the friction and the rules for ending a trajectory were tested without DFT, on 180 thresholds in eight classical models of Si, diamond, SiC, GaN, CdTe, quartz and MgO, against longer runs in cells of about 4,000 atoms with no friction, and with the damage relaxed in both. Of the thresholds for any damage, 60% were the same and 86% within 20%, but 8% differed by over a factor of 1.5, and those for a vacancy and an interstitial did about as well. In the same models a search in steps of 9.5% found a lower window of damage in a tenth of the cases, a median 30% lower. The PAW files' errors at short range are from two free atoms' energy in r²SCAN, in VASP at 400 eV, less that with all electrons, in PySCF. Of 24 relaxed vacancy–interstitial pairs that were drawn at random (in Al2O3, AlN, GaAs, Ge, MgO, Si3N4, SiC, SiGe, SiO2), and run for 0.5 ps at about 250 K, 24 lasted. ", "lab_check": "In oxides this method missed its check against measurements. It sets r²SCAN's least threshold for a vacancy and an interstitial, over 10 to 16 directions, against one study's least threshold for each atom, as measured by irradiation with electrons: Al in Al2O3, 16.4 against 18 eV (−9%, Radiation Effects 74, 181 (1983)); O in Al2O3, 21.6 against 76 eV (−72%, Radiation Effects 74, 181 (1983)); O in MgO, 19.7 against 49 eV (−60%, J. Chem. Phys. 90, 807 (1989)). Other measurements for O in Al2O3 run from 40 to 90 eV. The median error is 60%, against a pass mark of 25%. Of the 3 pairs whose measured values differ by a factor of 1.5 or more, 3 are in the right order, against a mark of 80%, and the error in their log ratios is 81% of those ratios' size, against a mark of 50%. That is 3 of the 6 atoms that were planned, and the rest were left out for their cost and their little use in chips. Our damage may be among any element and has to last only a picosecond or less, whereas a measurement is put down to one element, and sees only defects that last far longer. The cause of the miss isn't known. These lowest pairs were each run for 0.5 ps at about 280 K and at 890 K. That of O in Al2O3 healed in one of its two runs, but the next lowest, at 23.7 eV, lasted, as did the other two.", "crystal_in_r²SCAN": {"name": "Al2O3 (corundum structure)", "axes_in_which_directions_are_indexed_Å": {"a": [4.753, 0.0, 0.0], "b": [-2.376, 4.116, 0.0], "c": [0.0, 0.0, 12.973]}, "volume_per_atom_Å³": 8.46, "masses_Da": {"Al": 26.98, "O": 16.0}, "shortest_distance_between_the_supercell's_images_Å": 11.8, "the_struck_atom's_bonds_Å": {"O": [1.85, 1.85, 1.85, 1.97, 1.97, 1.97]}, "the_struck_atom's_Bader_charge": 2.52, "mean_Bader_charges": {"Al": 2.52, "O": -1.68}}, "direction": {"name": "random direction 3, along [0.22 −0.47 0.25 1], 41° from pointing at a bonded neighbour", "unit_vector": [0.116, -0.22, 0.969], "atoms_near_its_line": [{"element": "O", "ahead_Å": 0.92, "aside_Å": 1.74}, {"element": "O", "ahead_Å": 1.45, "aside_Å": 1.33}, {"element": "O", "ahead_Å": 1.47, "aside_Å": 1.3}, {"element": "Al", "ahead_Å": 2.56, "aside_Å": 0.66}, {"element": "O", "ahead_Å": 3.78, "aside_Å": 0.75}, {"element": "Al", "ahead_Å": 4.79, "aside_Å": 1.81}]}, "threshold_displacement_energy_in_r²SCAN": {"for_any_lasting_damage": {"eV": 37.4, "between_eV": [35.7, 39.1]}, "for_a_vacancy_and_an_interstitial": {"eV": 37.4, "between_eV": [35.7, 39.1]}, "about": "Each is the middle of the two kicks that it lies between. The second needs an empty site: one that is left over when as many sites as possible are each given an atom of their own, within 0.8 of their shortest bond, or 0.65 for an atom of another element that has a nearer site. The second is usually sought up to three times the first, or 153 eV. The first also counts switched bonds and swapped atoms, if they cost over 0.5 eV. Either counts damage among any of the crystal's elements, and not only the struck one."}, "kicks_tried_in_r²SCAN": [{"kick_eV": 4.8, "outcome": "no damage: the crystal healed", "farthest_move_of_the_struck_atom_Å": 0.62, "most_kinetic_energy_of_another_atom_eV": 0.7, "fs": 24, "steps": 11, "drift_in_energy_as_percent_of_the_kick": 0.2}, {"kick_eV": 8.29, "outcome": "no damage: the crystal healed", "farthest_move_of_the_struck_atom_Å": 0.79, "most_kinetic_energy_of_another_atom_eV": 1.6, "fs": 24, "steps": 13, "drift_in_energy_as_percent_of_the_kick": 0.3}, {"kick_eV": 14.3, "outcome": "no damage: the crystal healed", "farthest_move_of_the_struck_atom_Å": 1.01, "most_kinetic_energy_of_another_atom_eV": 3.8, "fs": 211, "steps": 70, "drift_in_energy_as_percent_of_the_kick": 1.3}, {"kick_eV": 17.2, "outcome": "no damage: the crystal healed", "farthest_move_of_the_struck_atom_Å": 1.1, "most_kinetic_energy_of_another_atom_eV": 5.0, "fs": 224, "steps": 77, "drift_in_energy_as_percent_of_the_kick": 1.1}, {"kick_eV": 20.6, "outcome": "no damage: the crystal healed", "farthest_move_of_the_struck_atom_Å": 1.2, "most_kinetic_energy_of_another_atom_eV": 6.7, "fs": 223, "steps": 81, "drift_in_energy_as_percent_of_the_kick": 0.5}, {"kick_eV": 24.8, "outcome": "no damage: the crystal healed", "farthest_move_of_the_struck_atom_Å": 1.31, "most_kinetic_energy_of_another_atom_eV": 9.1, "fs": 181, "steps": 74, "drift_in_energy_as_percent_of_the_kick": 0.4}, {"kick_eV": 29.7, "outcome": "no damage: the crystal healed", "farthest_move_of_the_struck_atom_Å": 1.44, "most_kinetic_energy_of_another_atom_eV": 12.1, "fs": 128, "steps": 64, "drift_in_energy_as_percent_of_the_kick": 0.5}, {"kick_eV": 35.7, "outcome": "no damage: the crystal healed", "farthest_move_of_the_struck_atom_Å": 1.63, "most_kinetic_energy_of_another_atom_eV": 16.0, "fs": 146, "steps": 76, "drift_in_energy_as_percent_of_the_kick": 0.6}, {"kick_eV": 39.1, "outcome": "damage (empty sites: 1 Al; atoms between sites or sharing one: 2 Al)", "farthest_move_of_the_struck_atom_Å": 1.82, "most_kinetic_energy_of_another_atom_eV": 18.1, "stored_energy_eV": 3.71, "fs": 350, "steps": 133, "drift_in_energy_as_percent_of_the_kick": 0.1}, {"kick_eV": 42.8, "outcome": "damage (empty sites: 1 Al; atoms between sites or sharing one: 2 Al)", "farthest_move_of_the_struck_atom_Å": 1.94, "most_kinetic_energy_of_another_atom_eV": 20.4, "stored_energy_eV": 3.71, "fs": 356, "steps": 140, "drift_in_energy_as_percent_of_the_kick": 0.2}], "course_of_the_weakest_damaging_kick_in_r²SCAN": {"kick_eV": 39.1, "columns": ["fs", "the struck atom's distance from its site, Å", "its kinetic energy, eV", "the cell's potential energy, eV"], "rows": [[3.36, 0.55, 35.08, 3.96], [4.73, 0.76, 30.67, 8.16], [7.62, 1.15, 18.08, 18.11], [11.16, 1.46, 6.04, 21.48], [15.93, 1.65, 1.35, 15.79], [24.04, 1.72, 0.94, 14.55], [36.32, 1.78, 0.08, 23.28], [54.84, 1.81, 0.72, 23.05], [80.67, 1.66, 0.2, 22.3], [120.81, 1.13, 1.14, 19.22], [182.57, 0.19, 0.11, 16.42], [271.43, 0.37, 0.17, 12.22]], "highest_potential_energy": {"eV": 25.53, "as_percent_of_the_kick": 65, "fs": 45.2, "the_struck_atom's_distance_from_its_site_Å": 1.81}, "most_kinetic_energy_of_another_atom": {"element": "Al", "eV": 18.15, "fs": 22.1}, "closest_approaches_Å": {"Al–Al": 1.49, "Al–O": 1.37, "O–O": 2.08}, "error_of_the_PAW_files_for_two_free_atoms_that_close_as_percent_of_the_kick": {"Al–Al": 0.0, "Al–O": 0.2}}, "what_it_leaves_in_r²SCAN": {"kick_eV": 39.1, "the_struck_atom_ends": "on its own site, 0.2 Å from its start", "empty_sites": [{"element": "Al", "from_the_struck_atom's_site_Å": 2.64}], "atoms_out_of_place": 2, "those_atoms": [{"atom": "another Al (number 2)", "moved_Å": 1.58, "nearest_site": "Al", "from_that_site_Å": 1.58, "from_the_nearest_empty_site_or_its_periodic_image_Å": 1.58, "neighbours_Å": [["O", 1.81], ["O", 1.81], ["O", 1.81], ["O", 2.03], ["O", 2.03], ["O", 2.03], ["Al", 2.66], ["Al", 2.8]]}, {"atom": "another Al (number 131)", "moved_Å": 1.46, "nearest_site": "Al", "from_that_site_Å": 1.46, "from_the_nearest_empty_site_or_its_periodic_image_Å": 6.92, "neighbours_Å": [["O", 1.78], ["O", 1.78], ["O", 1.79], ["O", 2.1], ["O", 2.1], ["O", 2.11], ["Al", 2.57], ["Al", 2.82]]}], "atoms_that_took_a_like_atom's_site": 0, "stored_energy_eV": 3.71, "stored_as_percent_of_the_kick": 9}, "energies_by_method": {"about": "Single points in VASP, without spin, on the r²SCAN structures from the kick of 39.1 eV, each less the perfect cell's energy in the same method. They show how far the methods agree on the energies behind the threshold, and aren't thresholds themselves.", "potential_energy_of_its_highest_frame": {"r²SCAN": {"eV": 25.54}, "PBEsol": {"eV": 24.74, "percent_over_r²SCAN": -3.1}, "RPBE": {"eV": 25.42, "percent_over_r²SCAN": -0.5}, "HSE06": {"eV": 25.25, "percent_over_r²SCAN": -1.1}, "with_other_settings": {"r²SCAN on four k-points": {"eV": 25.54, "percent_over_r²SCAN": 0.0}}, "the_methods_agree_on_its_sign": true}, "energy_stored_in_the_relaxed_damage": {"r²SCAN": {"eV": 3.71}, "PBEsol": {"eV": 3.7, "percent_over_r²SCAN": -0.4}, "RPBE": {"eV": 3.76, "percent_over_r²SCAN": 1.2}, "HSE06": {"eV": 3.57, "percent_over_r²SCAN": -3.9}, "with_other_settings": {"r²SCAN on four k-points": {"eV": 3.71, "percent_over_r²SCAN": 0.0}}, "the_methods_agree_on_its_sign": true}, "spin": "In r²SCAN, a start from parallel moments on the atoms around the damage finds no lower state with spin."}, "projectiles_from_r²SCAN's_threshold_for_any_damage": {"about": "The least energy with which each could hand a free atom of this element 37.4 eV, in one head-on collision. These aren't a real ion's thresholds: it loses energy on its way in and pushes on several atoms at once, but in a compound can hand on more by way of another element's atom.", "ions_eV": {"H": 269.0, "He": 83.1, "B": 45.8, "F": 38.6, "Ar": 38.9, "As": 48.0, "Xe": 66.1}, "electron_keV": 344.0}, "doubts": ["Some of these results are doubtful; see the notes after them."], "structures": {"about": "Lengths are in Å, positions are Cartesian, and atoms are counted from 0.", "primitive_cell": {"symbols": ["Al", "Al", "Al", "Al", "O", "O", "O", "O", "O", "O"], "cell": [[2.3763, 1.3719, 4.3244], [-2.3763, 1.3719, 4.3244], [0.0, -2.7439, 4.3244]], "positions": [[0.0, 0.0, 8.4078], [0.0, 0.0, 4.5653], [0.0, 0.0, 11.0518], [0.0, 0.0, 1.9213], [-0.9205, -1.3719, 5.4054], [0.9205, 1.3719, 7.5676], [1.6484, -0.1112, 5.4054], [-1.6484, 0.1112, 7.5676], [-0.7279, 1.4831, 5.4054], [0.7279, -1.4831, 7.5676]]}, "struck_atom_of_the_primitive_cell": 0, "supercell_in_primitive_vectors": [[1, 1, -3], [-3, 2, 1], [0, 3, -1]], "struck_atom_of_the_supercell": {"number": 0, "starts_at": [-9.505, 0.0, 8.408]}, "supercell_after_the_kick_of_39.1_eV": {"symbols": ["Al", "Al", "Al", "Al", "O", "O", "O", "O", "O", "O", "Al", "Al", "Al", "Al", "O", "O", "O", "O", "O", "O", "Al", "Al", "Al", "Al", "O", "O", "O", "O", "O", "O", "Al", "Al", "Al", "Al", "O", "O", "O", "O", "O", "O", "Al", "Al", "Al", "Al", "O", "O", "O", "O", "O", "O", "Al", "Al", "Al", "Al", "O", "O", "O", "O", "O", "O", "Al", "Al", "Al", "Al", "O", "O", "O", "O", "O", "O", "Al", "Al", "Al", "Al", "O", "O", "O", "O", "O", "O", "Al", "Al", "Al", "Al", "O", "O", "O", "O", "O", "O", "Al", "Al", "Al", "Al", "O", "O", "O", "O", "O", "O", "Al", "Al", "Al", "Al", "O", "O", "O", "O", "O", "O", "Al", "Al", "Al", "Al", "O", "O", "O", "O", "O", "O", "Al", "Al", "Al", "Al", "O", "O", "O", "O", "O", "O", "Al", "Al", "Al", "Al", "O", "O", "O", "O", "O", "O", "Al", "Al", "Al", "Al", "O", "O", "O", "O", "O", "O", "Al", "Al", "Al", "Al", "O", "O", "O", "O", "O", "O", "Al", "Al", "Al", "Al", "O", "O", "O", "O", "O", "O", "Al", "Al", "Al", "Al", "O", "O", "O", "O", "O", "O", "Al", "Al", "Al", "Al", "O", "O", "O", "O", "O", "O"], "cell": [[0.0, 10.9755, -4.3244], [-11.8813, -4.1158, 0.0], [-7.1288, 6.8597, 8.6487]], "positions": [[-9.48, 0.0, 8.62], [-9.5, -0.01, 4.56], [-9.5, -0.01, 12.63], [-9.51, 0.0, 1.93], [-10.42, -1.37, 5.39], [-8.57, 1.37, 7.55], [-7.85, -0.12, 5.39], [-11.15, 0.14, 7.57], [-10.21, 1.48, 5.39], [-8.78, -1.49, 7.55], [-11.88, 4.12, 8.41], [-11.89, 4.12, 4.57], [-11.86, 4.11, 11.04], [-11.87, 4.14, 1.93], [-12.81, 2.74, 5.41], [-10.97, 5.49, 7.57], [-10.23, 4.0, 5.41], [-13.54, 4.23, 7.57], [-12.62, 5.6, 5.41], [-11.19, 2.65, 7.52], [-11.92, 1.41, 12.72], [-11.83, 1.37, 8.89], [-11.93, 1.36, 15.38], [-11.81, 1.4, 6.23], [-12.79, 0.02, 9.76], [-10.97, 2.74, 11.89], [-10.25, 1.33, 9.64], [-13.54, 1.49, 11.89], [-12.64, 2.84, 9.69], [-11.18, -0.1, 11.94], [-14.27, 8.22, 8.41], [-14.27, 8.2, 4.59], [-14.25, 8.24, 11.06], [-14.25, 8.16, 1.91], [-15.18, 6.85, 5.41], [-13.34, 9.59, 7.59], [-12.62, 8.15, 5.39], [-15.91, 8.33, 7.57], [-14.97, 9.7, 5.42], [-13.53, 6.75, 7.57], [-14.25, 5.48, 12.73], [-14.26, 5.49, 8.89], [-14.27, 5.5, 15.39], [-14.26, 5.49, 6.25], [-15.18, 4.12, 9.73], [-13.33, 6.86, 11.89], [-12.61, 5.38, 9.73], [-15.9, 5.6, 11.89], [-14.99, 6.97, 9.73], [-13.52, 4.0, 11.88], [-16.62, 9.61, 12.74], [-16.62, 9.61, 8.89], [-16.62, 9.59, 15.39], [-16.64, 9.6, 6.25], [-17.56, 8.22, 9.72], [-15.72, 10.98, 11.89], [-14.99, 9.49, 9.74], [-18.26, 9.74, 11.89], [-17.35, 11.09, 9.73], [-15.91, 8.12, 11.89], [-4.76, -0.01, 8.41], [-4.76, 0.0, 4.56], [-4.77, -0.02, 11.04], [-4.75, 0.0, 1.93], [-5.66, -1.38, 5.39], [-3.82, 1.36, 7.59], [-3.11, -0.13, 5.4], [-6.36, 0.12, 7.51], [-5.48, 1.48, 5.39], [-4.02, -1.49, 7.57], [-7.12, 4.1, 8.41], [-7.12, 4.11, 4.56], [-7.15, 4.11, 11.05], [-7.15, 4.11, 1.93], [-8.04, 2.75, 5.4], [-6.19, 5.48, 7.57], [-5.47, 4.01, 5.41], [-8.77, 4.21, 7.58], [-7.85, 5.59, 5.41], [-6.39, 2.64, 7.57], [-9.51, 8.16, 8.39], [-9.51, 8.24, 4.55], [-9.47, 8.19, 11.05], [-9.49, 8.24, 1.92], [-10.43, 6.85, 5.4], [-8.59, 9.57, 7.62], [-7.87, 8.12, 5.42], [-11.15, 8.34, 7.57], [-10.27, 9.64, 5.3], [-8.77, 6.72, 7.56], [-9.5, 5.48, 12.73], [-9.51, 5.45, 8.89], [-9.5, 5.46, 15.39], [-9.51, 5.48, 6.24], [-10.43, 4.1, 9.73], [-8.58, 6.83, 11.89], [-7.85, 5.37, 9.73], [-11.15, 5.6, 11.88], [-10.23, 6.98, 9.72], [-8.78, 4.01, 11.9], [-11.82, 9.65, 12.71], [-11.94, 9.61, 8.89], [-11.91, 9.54, 15.36], [-11.76, 9.64, 6.23], [-12.8, 8.23, 9.74], [-11.07, 10.99, 11.82], [-10.21, 9.61, 9.63], [-13.53, 9.72, 11.9], [-12.66, 11.11, 9.71], [-11.13, 8.14, 11.87], [-14.27, 13.73, 12.74], [-14.27, 13.72, 8.89], [-14.27, 13.74, 15.37], [-14.26, 13.73, 6.25], [-15.18, 12.35, 9.73], [-13.33, 15.09, 11.89], [-12.6, 13.6, 9.73], [-15.9, 13.82, 11.89], [-14.98, 15.2, 9.72], [-13.56, 12.25, 11.9], [0.01, 0.01, 8.41], [0.01, 0.01, 4.57], [0.0, 0.01, 11.04], [0.01, -0.02, 1.94], [-0.92, -1.36, 5.42], [0.91, 1.34, 7.53], [1.66, -0.11, 5.4], [-1.65, 0.13, 7.57], [-0.74, 1.49, 5.41], [0.73, -1.48, 7.57], [-2.37, 4.12, 8.59], [-2.38, 4.11, 6.02], [-2.36, 4.1, 11.13], [-2.38, 4.11, 2.31], [-3.3, 2.7, 5.45], [-1.56, 5.4, 7.47], [-0.69, 4.03, 5.44], [-3.9, 4.18, 7.47], [-3.14, 5.62, 5.44], [-1.67, 2.76, 7.47], [-4.75, 8.24, 8.41], [-4.75, 8.24, 4.56], [-4.76, 8.24, 11.07], [-4.75, 8.23, 1.93], [-5.68, 6.87, 5.4], [-3.84, 9.61, 7.57], [-3.11, 8.12, 5.41], [-6.4, 8.33, 7.58], [-5.49, 9.71, 5.41], [-4.04, 6.75, 7.59], [-4.76, 5.49, 12.74], [-4.77, 5.53, 8.9], [-4.75, 5.49, 15.38], [-4.81, 5.52, 6.23], [-5.63, 4.12, 9.7], [-3.83, 6.86, 11.89], [-3.12, 5.38, 9.74], [-6.39, 5.58, 11.89], [-5.48, 6.98, 9.74], [-4.02, 4.01, 11.9], [-7.07, 12.37, 8.39], [-7.12, 12.34, 4.55], [-7.11, 12.4, 11.05], [-7.14, 12.33, 1.92], [-7.95, 10.98, 5.31], [-6.19, 13.73, 7.55], [-5.46, 12.24, 5.4], [-8.75, 12.47, 7.62], [-7.84, 13.83, 5.42], [-6.4, 10.87, 7.57], [-7.21, 9.63, 12.72], [-7.11, 9.54, 8.89], [-7.04, 9.62, 15.38], [-7.22, 9.68, 6.23], [-8.05, 8.18, 9.71], [-6.23, 10.98, 11.87], [-5.49, 9.5, 9.74], [-8.74, 9.61, 11.82], [-7.97, 11.05, 9.63], [-6.41, 8.12, 11.9], [-9.49, 13.64, 12.72], [-9.46, 13.76, 8.89], [-9.54, 13.78, 15.36], [-9.51, 13.61, 6.23], [-10.34, 12.27, 9.63], [-8.58, 15.09, 11.9], [-7.81, 13.64, 9.71], [-11.15, 13.8, 11.88], [-10.23, 15.19, 9.74], [-8.71, 12.32, 11.82]]}}, "notes_on_the_results": {"doubts": ["At 39.1 eV an atom ends 0.85 bonds from its own site, close to where that site would count as empty or not, so the threshold for a vacancy may rest on our choice of that limit."]}, "run_times": ["r²SCAN relaxation of the crystal's own cell in VASP (10 atoms): 78 s on 16 vCPUs (AMD EPYC).", "r²SCAN relaxation in VASP (190 atoms): 429 s on 32 vCPUs (AMD EPYC).", "a leg of a r²SCAN trajectory in VASP, 20 runs (190 atoms): 637 to 3,715 s each on 32 vCPUs (AMD EPYC, Intel Xeon).", "r²SCAN relaxation after a trajectory, in VASP, 2 runs (190 atoms): 566 to 656 s each on 32 vCPUs (Intel Xeon).", "single points in VASP (r²SCAN, PBEsol, RPBE), 3 runs (190 atoms): 125 to 247 s each on 32 vCPUs (AMD EPYC, Intel Xeon).", "single point in VASP (r²SCAN), 4 runs (190 atoms): 304 to 522 s each on 32 vCPUs (AMD EPYC, Intel Xeon).", "single points in VASP (r²SCAN, HSE06), 3 runs (190 atoms): 802 to 977 s each on 32 vCPUs (Intel Xeon).", "r²SCAN single point in VASP, with Bader's charges by critic2 (190 atoms): 176 s on 32 vCPUs (AMD EPYC)."]}